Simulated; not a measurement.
{"formula": "CaCoIn4", "space_group": "Cmcm", "property": "altermagnetism and spin splitting", "method": {"name": "r²SCAN", "program": "dft", "known_error": "Its classing of a given order agreed with a second analysis for all 137 antiferromagnets in our tests, so it is as sure as the calculated order and structure."}, "notes": ["The remaining notes are on the crystal's structure and ground state.", "r²SCAN puts the magnetic metals Cr, Fe and Co too low in energy beside many of their compounds, so one that has been made can seem unstable, most of all where that element is among its competing phases.", "r²SCAN can give a metal moments that are too large, or that the real one lacks, and can choose the wrong order."], "values": {"is_altermagnet": false, "largest_spin_moment_within_a_sphere_μB": 1.44}, "structure": {"cell": {"a": 4.372, "b": 16.829, "c": 7.444}, "sites": [["Ca", "4c", 0, 0.3739, 0.25], ["Co", "4c", 0, 0.7264, 0.25], ["In", "4a", 0, 0, 0], ["In", "4c", 0, 0.5713, 0.25], ["In", "8f", 0, 0.1864, 0.0477]], "relaxed_in": "r²SCAN", "starting_structure": "a calculated one from the Alexandria database"}, "ground_state": {"method": "r²SCAN", "program": "dft", "energy_above_hull_meV_per_atom": 68, "magnetic_order": "antiferromagnetic"}, "notes_on_the_results": {"notes": ["In the calculated order, spins are parallel out to 4.37 Å, and opposed in all of the Co–Co pairs at 4.39 Å. The real crystal's pattern can be another.", "It isn't an altermagnet, since a translation takes one spin's atoms to the other's, which makes the two spins' bands the same at every k-point. None of the orders that were searched is one.", "The remaining notes are on the crystal's structure and ground state.", "Another structure of this formula, one built by analogy with a form of CaRhIn₄, in space group Pmma, lies 10 meV per atom below the crystal."]}}